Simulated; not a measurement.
{"formula": "DyNiO3", "space_group": "Pnma", "property": "Bader charges", "method": {"name": "r²SCAN+U (U = 2.4 eV on Ni), with Bader's analysis of the density", "program": "our DFT code", "known_error": "In our tests on ten compounds of lanthanides with 4f in the core, our DFT code's charge on the lanthanide was 0.03 to 0.08 e higher than VASP's, and no other element's differed by more."}, "notes": ["A Bader charge is not an oxidation state: in a salt it's usually smaller, and in an alloy it also counts how the atoms share the space.", "Our own script averages the atoms' charges, and gives any maximum of the density on a bond between two like atoms of a non-metal or metalloid to those atoms.", "Electrons between the atoms, as in an electride, count as an atom's unless the density has a maximum there.", "The remaining notes are on the crystal's structure and ground state.", "Dy is calculated as trivalent, with its 4f electrons held in the core, so their moment and levels are left out. Its PAW file is pslibrary's, regenerated with an added f projector that was set by agreement with VASP.", "r²SCAN+U can choose the wrong magnetic order, or give one to a crystal that really has none."], "caution": "The crystal's structure or ground state is in some doubt; see the notes after the results.", "structure": {"cell": {"a": 5.531, "b": 7.393, "c": 5.166}, "sites": [["Dy", "4c", 0.0754, 0.25, 0.4799], ["Ni", "4a", 0, 0, 0], ["O", "4c", 0.4726, 0.25, 0.6], ["O", "8d", 0.1951, 0.5502, 0.6964]], "relaxed_in": "r²SCAN+U (U = 2.4 eV on Ni)", "starting_structure": "a calculated one from the Materials Project"}, "values": {"mean_charges_e": {"Dy": 2.21, "Ni": 1.43, "O": -1.21}, "mean_basin_volumes_Å3": {"Dy": 12.6, "Ni": 7.3, "O": 11.0}}, "ground_state": {"method": "r²SCAN+U", "program": "our DFT code", "energy_above_hull_meV_per_atom": 0, "magnetic_order_without_4f_moments": "ferromagnetic"}, "notes_on_the_results": {"notes": ["The remaining notes are on the crystal's structure and ground state.", "Learned potentials relaxed some other structures of this formula and put them higher, and DFT didn't calculate them, so one may still be lower.", "The crystal comes out as a metal with its U, which suits insulators: a U favours moments, and an order of charges or orbitals that would open a gap can be missed."]}, "run_times": {"this_property": ["Our DFT code, r²SCAN+U single point with Bader charges (20 atoms, 420 k-points, spin-polarised): 60 s on 16 vCPUs (AMD EPYC)."]}}